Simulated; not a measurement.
{"formula": "Ti4Mn3Co", "space_group": "Pmmm", "property": "optical response and colour of a metal", "method": {"name": "r²SCAN", "program": "dft", "known_error": "In our tests on 21 metals, its reflectance near 633 nm missed the measured one by 4 percentage points in the median, but by 19 to 28 in copper, TiN and AuAl₂, and in an earlier test by 38 in VN."}, "notes": ["The spectrum is that of independent particles, without local fields or spin–orbit coupling. The free electrons' damping isn't calculated, but taken as 0.1 eV. The transitions between bands are smeared by 0.1 eV, and their lifetimes, which would smooth peaks and dips, are left out.", "A reflectance is a flat surface's at normal incidence, and the colour is that of its mirror reflection in daylight. They and ε are means over polarisations. The film is free-standing and has that mean ε, and the sunlight is AM1.5G. The sphere is far smaller than the wavelength, and a value for a range is a mean over photon energy. The dip is the lowest clear local minimum from 390 to 750 nm, and its place is only rough.", "These are the figures of the magnetic order that is given, and can change much with that order. The plasma energy and colour can be far off if the moments are false.", "The lowest plasmon is taken as the first energy at which ε₁ rises through zero with an ε₂ under 2, or under 5 if that zero is sharp. The strongest peak of energy loss can lie far higher. Over 8 eV ε₁ often grazes zero, so the plasmon can be many eV wide, and another zero could have counted. Its energy hasn't been tested against measurement.", "The remaining notes are on the crystal's structure and ground state.", "r²SCAN puts the magnetic metals Cr, Fe and Co too low in energy beside many of their compounds, so one that has been made can seem unstable, most of all where that element is among its competing phases.", "r²SCAN can give a metal moments that are too large, or that the real one lacks, and can choose the wrong order."], "values": {"unscreened_plasma_energy_of_free_electrons_eV": 4.66, "least_unscreened_plasma_energy_over_polarisations_eV": 4.07, "polarisation_of_plasmon_and_onset": "along a", "lowest_plasmon_eV": 15.72, "interband_onset_eV": null, "reflectance_percent": {"450 nm": 47, "550 nm": 48, "633 nm": 50, "650 nm": 50}, "permittivity_at_633_nm": {"ε1": 3.2, "ε2": 19}, "dip_in_reflectance": {"wavelength_nm": 480, "reflectance_percent": 46}, "interband_ε2": {"0.5 eV": 65, "0.75 eV": 39, "1 eV": 27, "1.25 eV": 21, "1.5 eV": 20, "2 eV": 18, "3 eV": 19, "5 eV": 10}, "colour_CIELAB": {"L*": 75, "a*": 2, "b*": 1, "C*": 2}, "sunlight_absorbed_by_an_opaque_piece_percent": 44, "daylight_through_a_10_nm_film_percent": 25, "width_of_hyperbolic_range_eV": 0.0, "absorption_of_a_small_sphere_in_water_um2_per_um3": {"400 to 700 nm": 12, "700 to 1350 nm": 6.2}, "mean_interband_ε2_from_800_to_2500_nm": 32}, "structure": {"cell": {"a": 3.005, "b": 4.265, "c": 8.561}, "sites": [["Ti", "1a", 0, 0, 0], ["Ti", "1c", 0, 0, 0.5], ["Ti", "2r", 0, 0.5, 0.255], ["Mn", "1f", 0.5, 0.5, 0], ["Mn", "2s", 0.5, 0, 0.247], ["Co", "1h", 0.5, 0.5, 0.5]], "relaxed_in": "r²SCAN", "starting_structure": "a calculated one from the Alexandria database"}, "ground_state": {"method": "r²SCAN", "program": "dft", "energy_above_hull_meV_per_atom": 16, "magnetic_order": "ferrimagnetic"}, "notes_on_the_results": {"notes": ["The free electrons' plasma energy is 4.66 eV (5.0 along a, 4.8 along b and 4.1 along c). The plasmon is given for light polarised along a, where the crystal conducts best. That polarisation's ε₁ first rises through zero at 1.41 eV, but with an ε₂ of 23 that is too damped to count as a plasmon. The lowest zero that is sharp, or has little loss, is the plasmon at 15.72 eV.", "Up to 8 eV, the mean ε₂ of the transitions between bands has local peaks of 23 at 3.9 eV and 4.5 at 7.6 eV. For light polarised along a, the ε₂ of the transitions between bands is already over 1 at 0.3 eV, the lowest energy that is looked at, so no onset is given. A clear window, in which it stays under 1 just above the plasmon, is looked for only where the plasmon lies under 5 eV.", "At 633 nm, depending on the polarisation, it reflects 52% along a, 49% along b and 50% along c, a contrast of 3 points.", "The absorption of a small sphere of it in water has no strong, clear peak between 0.5 and 5 eV, but rises to 43 μm² per μm³ by 5 eV. The sphere's plasmon needs ε₁ near −3.5 and a small ε₂.", "From 3.75 eV to 3.87 eV, ε₁ is negative for one polarisation and positive for another, and that is the widest of several such stretches. But to count as hyperbolic it has to be larger in size than ε₂ in both, and no such range is 0.05 eV wide. Within that stretch it comes nearest at 3.80 eV, where ε is 1.2 + 23i along a, −0.09 + 23i along b and −1.1 + 24i along c."]}, "run_times": {"this_property": ["r²SCAN single point with independent-particle optics (8 atoms, 800 k-points, 400-point k-mesh for the optics, 134 bands, k·p interpolation between the k-points, spin-polarised): 54 s on 16 vCPUs (AMD EPYC)."]}}